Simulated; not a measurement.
{"formula": "La3IrO7", "space_group": "Cmcm", "property": "vacancy", "of": {"defect": "O vacancy", "charge": 0}, "method": {"name": "r²SCAN supercell, relaxed in a fixed cell", "program": "dft", "known_error": "In 25 pure metals the vacancy's energy was 0.3 eV from the measured one on average and up to 1.1 eV off, and O's in twelve oxides 0.8 eV and up to 1.9; no alloy or metallic compound was checked, and of magnetic compounds only two oxides, whose O vacancies were 0.3 and 0.9 eV too high."}, "notes": ["Those differ slightly, which adds to the error of any difference between the runs, and can by itself fail a check.", "Only the neutral defect was calculated, though in a crystal with a gap a charged one may cost less.", "An element's sites are numbered in the order in which the structure lists them.", "The values leave out spin–orbit coupling.", "The remaining notes are on the crystal's structure and ground state.", "The ground state's band edges weren't searched for again with spin–orbit coupling, so its gap with that may be too wide. The ground state's two gaps alone don't show whether spin–orbit coupling has inverted the bands.", "The magnetic orders were compared without spin–orbit coupling, which is strong on Ir, and can change which is lowest.", "r²SCAN can choose the wrong magnetic order, or give one to a crystal that really has none."], "caution": "The crystal's structure or ground state is in some doubt; see the notes after the results.", "structure": {"cell": {"a": 11.26, "b": 7.448, "c": 7.61}, "sites": [["La", "4a", 0, 0, 0], ["La", "8g", 0.2209, 0.3153, 0.25], ["Ir", "4b", 0, 0.5, 0], ["O", "4c", 0, 0.4112, 0.25], ["O", "8g", 0.13, 0.0309, 0.25], ["O", "16h", 0.1249, 0.3198, 0.5418]], "relaxed_in": "r²SCAN", "starting_structure": "a calculated one from the Materials Project"}, "values": {"formation_energy_with_its_atom_put_in_its_element_eV": null, "element_as": null, "change_of_net_moment_muB": null}, "ground_state": {"method": "r²SCAN", "program": "dft", "energy_above_hull_meV_per_atom": 0, "magnetic_order": "antiferromagnetic"}, "notes_on_the_results": {"notes": ["Its energy isn't settled. The crystal itself has a lower form, into which the defect lets it relax. With the atom put back, the supercell of 88 atoms relaxes to 4 meV per atom under the crystal, or 0.36 eV in all. There O has moved furthest, by 0.23 Å, and to within 0.1 Å the space group is P2_1/c. In a supercell of 88 atoms that repeats every 10.2 Å, the calculation gave 3.16 eV for the vacancy on O3, against O₂ molecules. The vacancy is set against the supercell relaxed without it, which lies 0.36 eV under the undistorted crystal. The cell's net moment changed by 2.00 μB. A lone vacancy's energy in this crystal may be very different, so nothing here counts as a value. A learned potential (PET-OMat) finds the crystal itself ready to distort, as DFT does, so DFT started from the undistorted crystal. Other minima weren't looked for, and one may be lower.", "The remaining notes are on the crystal's structure and ground state.", "Without a U, the gap in r²SCAN of a compound with moments on an open d shell can be several times too narrow.", "By the formula's charges, its Ir has four 5d electrons, and in an octahedron spin–orbit coupling usually leaves such an ion with no moment (J = 0). So the real crystal may well have no moments on Ir, and no order of them. In our tests K₂OsBr₆ and Ba₂YIrO₆ kept their moments even with the coupling, though both are really non-magnetic (Warzanowski et al., doi:10.1103/PhysRevB.108.125120, 2023; and Hammerath et al., arXiv:1707.06027, 2017)."]}, "run_times": {"this_property": ["The learned potential PET-OMat, relaxations of a supercell with a vacancy (87 atoms, 5 defect positions): 2.2 min on 16 vCPUs (Intel Xeon).", "r²SCAN relaxation in a fixed cell, 5 runs (8 k-points, spin-polarised): from 1.7 min (88 atoms, 6 steps) to 4.8 min (87 atoms, 14 steps) on 16 vCPUs (AMD EPYC), summing to 18 min.", "r²SCAN relaxation in a fixed cell (87 atoms, 8 k-points, spin-polarised, 17 steps): 54 min on 16 vCPUs (AMD EPYC).", "r²SCAN single point, 8 runs (spin-polarised): from 16 s (44 atoms, 16 k-points) to 5.3 min (87 atoms, 32 k-points) on 16 vCPUs (AMD EPYC), summing to 22 min.", "Together these used 26 vCPU-hours.", "Its runs, timed or not, include those on the perfect crystal, but not any shared ones behind its element's energy."]}}